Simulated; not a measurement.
{"material": "amorphous SiO₂/largely crystalline HfO₂ with an oxide layer of 50% Ce and 50% W", "family": "dipole layers between amorphous silica and largely crystalline hafnia", "design": {"dopant": "Ce", "codopant": "W", "share": 50}, "added_cations_1e14_per_cm2": {"Ce": 3.63, "W": 3.63}, "method": "Learned potentials made this structure. NEP89 quenched the two films, and PET-MAD relaxed them, and then, with every mass set to 25 u, melted the middle of the stack at 5000 K, held it at 3200 K for 4.5 ps, cooled it to 1400 K in 9 ps and then to 100 K, and relaxed it. r²SCAN at 500 eV (PAW, Γ point, dipole correction) then relaxed it for up to 12 steps, towards 0.12 eV/Å. Atoms tagged 0 stayed where the potentials put them, and those tagged 2 moved as one body. The undoped stacks' and crystalline oxides' values were calculated beforehand in the DFT code, with the same PAW files. A threshold shift is the vacuum step of a blank, which is the same stack with a layer of HfO₂, less this stack's.", "check_against_measurements": "This method missed its check: for six elements, differences between mean shifts were 0.32 V off, where 0.25 was allowed and predicting no change gives 0.44. That supports a large change's direction, and not its size. The other quantities are unchecked. No measured shift was compared for Ce. No measured shift was compared for W.", "limits": "There is no silicon channel, gate metal or fixed charge, and the layer was put at the interface by hand. The potentials have no explicit long-range electrostatics. PET-MAD's energies favour large dipoles more than r²SCAN's do, so it probably exaggerates differences between layers. The slab's free faces can set its gap. The melt's height is fixed by an assumed volume for each oxide, which the added thickness mostly repeats.", "note": "This is one small glass. Its step scatters from glass to glass by 0.6 to 1.2 V, depending on the layer, so only the mean of many is a prediction. A state's shares are as the DFT code divides it among the atoms, and another division would give other shares.", "zero_of_the_shifts": "The blank only adds HfO₂ to HfO₂, which should shift nothing, yet its vacuum step lies 0.26 ± 0.05 V from that of the stack with no layer, for an unknown cause. So the zero of these shifts is unsure by about that much, and those from the blank were mostly more negative than the measured ones.", "threshold_shift_of_all_cells_V": {"mean": -0.465, "standard_error": 0.059, "cells": 124, "mean_from_the_stack_with_no_layer": -0.196}, "r2SCAN": {"vacuum_step_hafnia_less_silica_eV": -0.469, "slab_gap_eV": 0.651, "highest_filled_state_shares": {"O": 0.96, "Si": 0.0, "Hf": 0.04, "Ce": 0.0, "W": 0.0}, "lowest_empty_state_shares": {"O": 0.05, "Si": 0.0, "Hf": 0.0, "Ce": 0.95, "W": 0.0}, "threshold_shift_V": -1.158, "largest_force_left_eV_per_angstrom": 0.12, "dopants": {"Ce": {"effective_coordination_number": 5.08, "oxygen_bond_angstrom": 2.248, "share_of_its_oxygens_on_Si": 0.18, "share_of_its_oxygens_on_Hf": 0.55}, "W": {"effective_coordination_number": 4.41, "oxygen_bond_angstrom": 1.829, "share_of_its_oxygens_on_Si": 0.17, "share_of_its_oxygens_on_Hf": 0.39}}, "Si_O_Si_bridges": 44, "oxygens_on_one_Si": 8, "O_O_bonds": 0}, "structure_from_the_learned_potentials": {"cell_angstrom": [10.5, 10.5, 30.0], "elements": "O O O Si O Si Si Si O O O O O O Si O Si Si O O O O O O Si O Si O O Si Si Si O Si O O O Si Si O O O O O O O O Si O O O Si O Si O O O O O O Si O Si O Si O Si O Si O Si O O O O O O O Hf O O O O O O Hf Hf Hf O Hf O Hf O O Hf O O O O O O O O O O Hf O O Hf O O O O Hf O Hf Hf O O O O Hf O Hf O O Hf O O O Hf Hf O O Hf Hf Hf Hf O Hf Hf O O Hf Ce Ce O O O Ce O O O O O O O O O O O O O W W O W O O O W Ce", "tags": "1010001111111110011110001100010101011111001110111010111000000010011100001121121121221222111112221212112112221122111122222121122111112122222122211111111111111111111111111111", "positions_angstrom": [[5.558, 7.672, 11.423], [4.009, 0.845, 5.71], [2.865, 0.252, 13.148], [4.506, 9.771, 5.824], [3.148, 3.468, 6.177], [2.521, 4.906, 6.773], [3.444, 5.546, 9.672], [9.031, 2.991, 9.22], [6.454, 7.82, 13.982], [1.195, 4.493, 13.048], [7.783, 3.393, 10.151], [10.248, 8.986, 12.237], [2.555, 4.761, 10.786], [8.821, 4.899, 12.226], [4.39, 0.461, 13.695], [4.399, 2.02, 8.07], [7.486, 9.611, 6.016], [4.747, 1.16, 9.525], [2.389, 9.28, 11.156], [3.359, 0.972, 10.366], [7.628, 9.143, 12.168], [7.993, 0.663, 5.875], [10.472, 0.589, 6.259], [8.596, 8.468, 5.602], [6.179, 8.608, 12.595], [7.343, 5.987, 10.492], [9.773, 7.464, 6.158], [3.448, 8.718, 5.113], [9.188, 4.302, 8.287], [2.465, 0.335, 11.553], [3.411, 1.947, 6.772], [7.579, 4.563, 11.262], [0.634, 7.739, 5.268], [10.134, 1.766, 11.611], [2.069, 1.305, 7.43], [1.096, 1.125, 11.644], [1.911, 6.91, 12.182], [8.967, 9.521, 11.398], [2.338, 5.3, 12.307], [4.962, 5.366, 10.141], [2.666, 6.396, 6.065], [0.243, 10.16, 8.655], [8.865, 8.851, 9.911], [5.647, 1.994, 10.584], [3.395, 5.645, 17.102], [9.349, 5.873, 6.085], [5.582, 10.218, 9.459], [2.006, 7.796, 10.789], [0.65, 7.745, 9.972], [8.902, 1.745, 8.153], [5.209, 9.861, 12.812], [9.834, 4.478, 6.798], [3.107, 7.124, 9.83], [5.987, 2.347, 12.132], [10.204, 2.763, 10.314], [1.863, 9.152, 6.954], [10.144, 7.732, 7.734], [6.03, 9.548, 5.243], [9.42, 3.087, 5.993], [0.948, 4.583, 6.947], [9.185, 1.55, 6.553], [3.348, 5.159, 8.131], [5.916, 6.664, 10.207], [7.209, 9.273, 7.579], [2.166, 7.961, 5.839], [4.746, 1.963, 13.116], [10.21, 8.654, 9.041], [9.692, 2.34, 13.083], [1.078, 0.036, 7.315], [4.611, 9.432, 7.422], [5.838, 8.989, 8.377], [5.655, 7.423, 8.765], [1.749, 8.791, 16.095], [3.574, 0.187, 17.839], [1.599, 4.335, 24.834], [5.358, 7.841, 21.255], [6.518, 6.225, 18.746], [4.038, 0.826, 24.884], [7.726, 7.928, 18.339], [8.255, 9.997, 19.597], [1.634, 2.588, 22.878], [5.225, 3.934, 18.397], [1.598, 0.835, 24.831], [6.851, 7.829, 24.835], [6.095, 1.209, 18.252], [5.476, 4.329, 23.361], [0.228, 4.332, 23.359], [8.144, 6.078, 24.459], [2.937, 3.534, 15.399], [9.241, 2.834, 20.928], [4.519, 8.272, 16.566], [5.604, 2.396, 19.975], [5.532, 4.136, 21.167], [4.041, 4.328, 24.885], [5.476, 0.827, 23.362], [9.289, 0.831, 24.887], [4.573, 0.217, 15.248], [1.636, 9.58, 22.877], [7.381, 9.207, 16.736], [9.292, 4.33, 24.884], [9.635, 6.822, 14.438], [9.692, 7.96, 18.865], [9.607, 2.583, 23.069], [1.378, 5.356, 18.933], [0.005, 4.422, 21.22], [8.142, 9.578, 24.46], [9.612, 9.583, 23.071], [4.359, 2.578, 23.071], [6.581, 9.49, 20.675], [0.285, 0.358, 18.44], [6.886, 6.08, 22.876], [9.61, 6.08, 23.065], [0.119, 4.438, 16.299], [5.373, 10.257, 17.049], [9.392, 5.372, 18.592], [2.23, 0.997, 18.9], [8.141, 2.58, 24.462], [4.361, 9.577, 23.069], [6.887, 9.574, 22.878], [6.851, 4.332, 24.832], [1.6, 7.828, 24.828], [8.016, 7.974, 15.169], [1.637, 6.076, 22.872], [10.344, 9.669, 19.961], [2.503, 7.775, 18.51], [4.361, 6.078, 23.068], [0.225, 0.833, 23.361], [7.628, 2.265, 19.959], [5.577, 0.68, 21.119], [9.458, 9.343, 14.858], [6.665, 4.875, 17.229], [3.285, 4.361, 18.897], [9.292, 7.828, 24.881], [9.953, 2.808, 18.976], [0.228, 7.829, 23.356], [5.479, 7.827, 23.362], [2.892, 6.077, 24.457], [2.891, 2.579, 24.46], [4.041, 7.827, 24.885], [9.589, 6.229, 20.437], [2.892, 9.576, 24.459], [6.884, 2.578, 22.879], [6.848, 0.828, 24.832], [6.34, 5.947, 20.739], [8.353, 1.392, 17.86], [9.851, 4.632, 14.021], [7.855, 3.368, 17.36], [1.978, 9.858, 20.136], [6.958, 1.156, 15.686], [2.782, 7.734, 20.748], [0.381, 7.779, 21.162], [3.665, 5.206, 13.279], [6.36, 3.935, 12.16], [2.5, 6.598, 15.117], [9.481, 1.597, 15.683], [5.936, 8.986, 18.857], [7.857, 3.62, 14.71], [3.508, 2.457, 19.807], [5.432, 4.915, 15.574], [10.157, 0.965, 21.173], [7.857, 7.496, 20.569], [7.202, 1.523, 12.887], [9.082, 0.609, 11.188], [8.124, 1.885, 14.54], [0.237, 4.235, 18.049], [3.668, 5.927, 20.158], [3.675, 5.035, 15.164], [1.825, 3.043, 18.049], [8.084, 4.877, 20.818], [7.765, 6.605, 16.623], [2.908, 7.617, 16.792], [0.611, 8.465, 14.097]]}, "structure_after_r2SCAN": {"cell_angstrom": [10.5, 10.5, 30.0], "elements": "O O O Si O Si Si Si O O O O O O Si O Si Si O O O O O O Si O Si O O Si Si Si O Si O O O Si Si O O O O O O O O Si O O O Si O Si O O O O O O Si O Si O Si O Si O Si O Si O O O O O O O Hf O O O O O O Hf Hf Hf O Hf O Hf O O Hf O O O O O O O O O O Hf O O Hf O O O O Hf O Hf Hf O O O O Hf O Hf O O Hf O O O Hf Hf O O Hf Hf Hf Hf O Hf Hf O O Hf Ce Ce O O O Ce O O O O O O O O O O O O O W W O W O O O W Ce", "tags": "1010001111111110011110001100010101011111001110111010111000000010011100001121121121221222111112221212112112221122111122222121122111112122222122211111111111111111111111111111", "positions_angstrom": [[5.481, 7.712, 11.391], [4.009, 0.845, 5.71], [2.824, 0.373, 13.084], [4.506, 9.771, 5.824], [3.148, 3.468, 6.177], [2.521, 4.906, 6.773], [3.417, 5.547, 9.665], [9.004, 2.996, 9.206], [6.319, 7.899, 13.934], [1.181, 4.427, 13.027], [7.732, 3.413, 10.096], [10.178, 9.038, 12.142], [2.497, 4.739, 10.731], [8.863, 4.879, 12.122], [4.351, 0.56, 13.618], [4.399, 2.02, 8.07], [7.486, 9.611, 6.016], [4.737, 1.156, 9.508], [2.384, 9.234, 11.232], [3.328, 0.915, 10.298], [7.571, 9.148, 12.128], [7.993, 0.663, 5.875], [10.472, 0.589, 6.259], [8.596, 8.468, 5.602], [6.088, 8.679, 12.538], [7.315, 6.033, 10.495], [9.773, 7.464, 6.158], [3.448, 8.718, 5.113], [9.188, 4.302, 8.287], [2.43, 0.322, 11.498], [3.411, 1.947, 6.772], [7.571, 4.589, 11.21], [0.634, 7.739, 5.268], [10.093, 1.746, 11.55], [2.069, 1.305, 7.43], [1.027, 1.052, 11.517], [1.819, 6.858, 12.144], [8.882, 9.551, 11.321], [2.282, 5.263, 12.255], [4.927, 5.382, 10.156], [2.666, 6.396, 6.065], [0.243, 10.16, 8.655], [8.806, 8.855, 9.848], [5.589, 2.033, 10.563], [3.334, 5.635, 16.969], [9.349, 5.873, 6.085], [5.598, 10.228, 9.452], [1.965, 7.781, 10.784], [0.611, 7.763, 9.971], [8.902, 1.745, 8.153], [5.163, 9.972, 12.706], [9.834, 4.478, 6.798], [3.066, 7.123, 9.818], [5.966, 2.412, 12.093], [10.172, 2.794, 10.305], [1.863, 9.152, 6.954], [10.144, 7.732, 7.734], [6.03, 9.548, 5.243], [9.42, 3.087, 5.993], [0.948, 4.583, 6.947], [9.185, 1.55, 6.553], [3.348, 5.159, 8.131], [5.876, 6.68, 10.211], [7.209, 9.273, 7.579], [2.166, 7.961, 5.839], [4.731, 2.066, 13.091], [10.184, 8.664, 9.03], [9.694, 2.302, 13.035], [1.078, 0.036, 7.315], [4.611, 9.432, 7.422], [5.838, 8.989, 8.377], [5.655, 7.423, 8.765], [1.63, 8.761, 15.971], [3.411, 0.186, 17.696], [1.353, 4.406, 24.657], [5.09, 7.928, 21.076], [6.362, 6.278, 18.573], [3.792, 0.897, 24.707], [7.552, 7.974, 18.196], [8.099, 10.043, 19.464], [1.388, 2.659, 22.7], [5.139, 3.942, 18.24], [1.352, 0.906, 24.654], [6.604, 7.9, 24.658], [5.969, 1.251, 18.088], [5.229, 4.4, 23.184], [-0.019, 4.402, 23.182], [7.898, 6.149, 24.282], [2.935, 3.486, 15.297], [9.085, 2.89, 20.755], [4.407, 8.272, 16.399], [5.493, 2.428, 19.836], [5.304, 4.175, 20.989], [3.794, 4.399, 24.708], [5.229, 0.898, 23.185], [9.042, 0.902, 24.71], [4.515, 0.271, 15.159], [1.39, 9.65, 22.7], [7.276, 9.259, 16.6], [9.045, 4.401, 24.707], [9.56, 6.89, 14.33], [9.495, 7.982, 18.752], [9.361, 2.654, 22.892], [1.333, 5.38, 18.81], [-0.208, 4.512, 21.047], [7.896, 9.649, 24.283], [9.366, 9.654, 22.894], [4.113, 2.649, 22.894], [6.414, 9.529, 20.53], [0.124, 0.371, 18.312], [6.639, 6.151, 22.698], [9.364, 6.151, 22.888], [0.068, 4.543, 16.194], [5.232, 10.274, 16.964], [9.299, 5.411, 18.475], [2.086, 1.016, 18.753], [7.895, 2.651, 24.284], [4.114, 9.648, 22.892], [6.64, 9.645, 22.701], [6.604, 4.403, 24.654], [1.354, 7.9, 24.651], [7.924, 8.027, 15.056], [1.39, 6.148, 22.695], [10.172, 9.705, 19.845], [2.435, 7.768, 18.373], [4.114, 6.148, 22.891], [-0.022, 0.904, 23.184], [7.502, 2.27, 19.804], [5.395, 0.72, 20.952], [9.346, 9.422, 14.722], [6.595, 4.904, 17.104], [3.21, 4.349, 18.751], [9.046, 7.899, 24.704], [9.842, 2.848, 18.83], [-0.019, 7.9, 23.179], [5.232, 7.898, 23.184], [2.645, 6.148, 24.28], [2.644, 2.65, 24.283], [3.794, 7.898, 24.708], [9.323, 6.284, 20.329], [2.646, 9.647, 24.282], [6.638, 2.649, 22.702], [6.601, 0.899, 24.654], [6.053, 6.011, 20.558], [8.256, 1.391, 17.723], [9.822, 4.692, 13.966], [7.776, 3.397, 17.245], [1.836, 9.841, 19.976], [6.958, 1.193, 15.552], [2.587, 7.724, 20.587], [0.183, 7.831, 21.002], [3.645, 5.191, 13.165], [6.353, 3.996, 12.12], [2.412, 6.562, 14.993], [9.479, 1.694, 15.633], [5.77, 9.039, 18.697], [7.855, 3.671, 14.606], [3.397, 2.442, 19.631], [5.387, 4.923, 15.446], [9.996, 1.017, 21.001], [7.596, 7.578, 20.428], [7.192, 1.581, 12.8], [8.998, 0.637, 11.106], [8.143, 1.928, 14.445], [0.156, 4.291, 17.948], [3.65, 5.964, 19.979], [3.628, 5.007, 15.046], [1.709, 3.061, 17.912], [7.835, 4.937, 20.626], [7.673, 6.642, 16.48], [2.817, 7.586, 16.645], [0.531, 8.537, 14.007]]}, "run_times": ["melt and quench of 2 cells with the learned potential PET-MAD, 64 runs (172 atoms): 3,196 to 5,453 s each on 4 vCPUs (AMD EPYC).", "r²SCAN relaxation, 128 runs (172 atoms): 432 to 8,788 s each on 16 vCPUs (AMD EPYC, Intel Xeon).", "HSE06 single point, 4 runs (172 atoms): 599 to 1,943 s each on 16 vCPUs (AMD EPYC, Intel Xeon)."]}